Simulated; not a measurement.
{"formula": "BaCa2Mg2", "space_group": "P4/mbm", "property": "electric field gradients and quadrupole couplings", "method": {"name": "r²SCAN", "program": "dft", "known_error": "In our tests on 74 crystals, 83 quadrupole couplings of various elements lay typically 10% from the measured ones, and within 25% four times in five, though small ones can be far off."}, "notes": ["The gradients are for atoms at rest. Vzz is the tensor's principal value of largest size. A coupling is the size of eQVzz/h, for the isotope's tabulated quadrupole moment Q (Stone, IAEA, INDC(NDS)-0833, 2021)."], "caution": "Some of these results are doubtful; see the notes after them.", "values": {"sites": {"Ba": {"Vzz_1e21_V_per_m2": 7.24, "asymmetry": 0.0, "isotope": "137Ba", "quadrupole_coupling_size_MHz": 41.3, "highest_NQR_line_MHz": 20.7}, "Ca": {"Vzz_1e21_V_per_m2": 1.39, "asymmetry": 0.89, "isotope": "43Ca", "quadrupole_coupling_size_MHz": 1.37, "highest_NQR_line_MHz": 0.269}, "Mg": {"Vzz_1e21_V_per_m2": -0.11, "asymmetry": 0.01, "Vzz_axis": "at right angles to c", "isotope": "25Mg", "quadrupole_coupling_size_MHz": 0.538, "highest_NQR_line_MHz": 0.161}}}, "structure": {"cell": {"a": 9.867, "c": 3.75}, "sites": [["Ba", "2a", 0, 0, 0], ["Ca", "4g", 0.129, 0.629, 0], ["Mg", "4h", 0.3352, 0.8352, 0.5]], "relaxed_in": "r²SCAN", "starting_structure": "a calculated one from the Alexandria database"}, "ground_state": {"method": "r²SCAN", "program": "dft", "energy_above_hull_meV_per_atom": 48, "magnetic_order": "none"}, "notes_on_the_results": {"notes": ["At Mg, a coarser mesh of k-points changes the gradient by 5%.", "Among the atoms of Mg, Vzz lies along 2 different directions.", "At Ba and Ca, a coarser mesh of k-points may change the gradient by up to a quarter, or by 0.04 × 10²¹ V/m² where it is small.", "Where the asymmetry is near 1, Vzz's sign and axis say little."]}, "run_times": {"this_property": ["r²SCAN single point with electric field gradients, 2 runs (10 atoms): 17 s (550 k-points) and 20 s (1,078 k-points) on 16 vCPUs (Intel Xeon)."]}}